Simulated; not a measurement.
{"formula": "BiSb3Te6", "space_group": "Cm", "property": "point defect", "of": {"defect": "Bi vacancy"}, "method": {"name": "r²SCAN+rVV10 supercell at one k-point, searched from several starting structures in PBEsol, corrected for its size, and set against HSE06's band edges", "program": "VASP 6.6.1, with our DFT code for the band edges and the permittivity, and pydefect 0.10.1 for the correction", "known_error": "This sort of defect wasn't checked systematically, but donors' levels deeper than 0.1 eV were 0.4 eV from measured ones on average, and anion vacancies' 0.6 eV; formation energies were 0.5 eV off for Schottky and Frenkel pairs, nearly all in halides, and a like calculation of neutral oxygen vacancies was 0.8 eV off."}, "notes": ["At a charge of −1 or above, the vacancy's holes can bond the anions around it in many ways. So further starting structures brought those anions together, or moved one towards the empty site. The most promising new structures, if any, were also relaxed in r²SCAN+rVV10, and count where it finds them clearly lower. A still lower one isn't ruled out.", "Only the nearest neighbours are listed, so longer bonds may be left out.", "The remaining notes are on the crystal's structure and ground state.", "The ground state's two gaps alone don't show whether spin–orbit coupling has inverted the bands.", "Without spin–orbit coupling, the gap in r²SCAN+rVV10 of a compound of Pb, Bi or Po can be far wider than the real one, as it is in PbTe and Bi₂Te₃.", "With spin–orbit coupling a gap in r²SCAN+rVV10 is usually too narrow, unless the bands are inverted, so it needn't be nearer the real one than the gap without."], "caution": "Some of these results are doubtful; see the notes after them.", "structure": {"cell": {"a": 20.88, "b": 4.313, "c": 7.473, "beta": 96.87}, "sites": [["Bi", "2a", 0, 0, 0], ["Sb", "2a", 0.1931, 0, 0.3981], ["Sb", "2a", 0.4961, 0, 0.5022], ["Sb", "2a", 0.6881, 0, 0.8981], ["Te", "2a", 0.095, 0, 0.6962], ["Te", "2a", 0.2715, 0, 0.0896], ["Te", "2a", 0.4147, 0, 0.7988], ["Te", "2a", 0.5965, 0, 0.2028], ["Te", "2a", 0.7718, 0, 0.5937], ["Te", "2a", 0.9153, 0, 0.3132]], "relaxed_in": "r²SCAN+rVV10", "starting_structure": "a calculated one from the Alexandria database"}, "values": {"host_band_gap_eV": 0.52, "stable_charges": [0, -1, -2, -3], "transition_levels": [{"charges": "0/-1", "above_valence_band_eV": 0.0, "below_conduction_band_eV": 0.52, "kind": "shallow acceptor"}, {"charges": "-1/-2", "above_valence_band_eV": 0.0, "below_conduction_band_eV": 0.51, "kind": "shallow acceptor"}, {"charges": "-2/-3", "above_valence_band_eV": 0.01, "below_conduction_band_eV": 0.51, "kind": "shallow acceptor"}], "formation_energy_with_fermi_level_at_valence_band_top_eV": {"+1": 1.25, "0": 0.98, "-1": 0.98, "-2": 0.99, "-3": 1.0}, "formation_energy_with_fermi_level_in_mid_gap_eV": 0.22, "growth_for_these_energies": {"favours_the_defect": "most", "chemical_potentials_from_elements_at_0_K_eV": {"Bi": -0.71}, "in_equilibrium_with": ["elemental Te", "solid Sb₂Te₃ from the Materials Project"]}, "opposite_growth": {"chemical_potentials_from_elements_at_0_K_eV": {"Bi": -0.34}, "in_equilibrium_with": ["elemental Sb", "solid Bi₂Te₃ from the Materials Project"], "adds_to_formation_energy_eV": 0.37}}, "ground_state": {"method": "r²SCAN+rVV10", "program": "our DFT code", "energy_above_hull_meV_per_atom": 0, "magnetic_order": "none"}, "notes_on_the_results": {"notes": ["Charges from +3 to −3 were calculated, in a supercell of 50 atoms whose images lie 11.4 Å apart. There, at one mean-value k-point, away from Γ, VASP relaxed 39 defect structures with PBEsol, and then, with r²SCAN+rVV10, the best at each charge that the defect held. A relaxation stops, often at its first step in the second functional, once it is predicted to gain under 4 meV more in the first or 8 meV in the second, and that gain is counted. One that runs out of steps may have up to 50 meV left. The size correction (after Kumagai and Oba) uses a static permittivity of 24 to 196 by axis, from our DFT code's perturbation theory with r²SCAN. That functional gives this crystal a direct gap of only 0.38 eV, so the permittivity is a rough one, from a coarse k-mesh that avoids the points of high symmetry.", "Aligned by the mean electrostatic potential, HSE06's valence-band top lies 0.12 eV below r²SCAN+rVV10's, and its conduction-band bottom 0.04 eV above r²SCAN+rVV10's, whose gap is 0.35 eV with the supercell's settings. These values leave out spin–orbit coupling, which narrows the ground state's gap by 0.29 eV. Unless it is said below, a deep level stays put while those edges move, so its depth changes by that edge's shift.", "The level (0/−1) is shallow: no deeper state of its hole was found by a search that began in PBEsol, and a hydrogen-like model with a calculated band mass of 0.16 free-electron masses binds it by under 0.01 eV. The level (−1/−2) is shallow: no deeper state of its hole was found by a search that began in PBEsol, and a hydrogen-like model with a calculated band mass of 0.16 free-electron masses binds it by under 0.01 eV. The level (−2/−3) is shallow: no deeper state of its hole was found by a search that began in PBEsol, and a hydrogen-like model with a calculated band mass of 0.16 free-electron masses binds it by under 0.01 eV. No positive state was found to be stable in the gap (though the crossing (+1/−3) lies only 0.06 eV inside the valence band).", "At a charge of −3, its 6 nearest Te (at first 3.07 to 3.21 Å away) move about 0.1 Å inwards.", "At a charge of +1 it or the atoms near it can rearrange, but the best such structure that was found misses being stable by 0.27 eV where it comes nearest: one Te atom nearby moves 2.8 Å, into the empty site, and then has 4 Te at 2.85 to 3.41 Å.", "With the Fermi level at the valence-band top, the formation energy is 1.90 eV at a charge of +3 and 1.58 eV at +2. By these runs those charges are never stable, and in a larger cell the defect may not keep them.", "With the Fermi level less than 0.18 eV below the conduction-band bottom its energy is below zero, so it would form until it had pushed the Fermi level back."]}, "run_times": {"this_property": ["Our DFT code, r²SCAN single point, 2 runs (10 atoms): 8 s (36 k-points) and 26 s (135 k-points) on 4 vCPUs (AMD EPYC).", "Our DFT code, r²SCAN single point with band energies (10 atoms, 80 k-points, bands at 130 k-points): 25 s on 16 vCPUs (AMD EPYC).", "Our DFT code, r²SCAN single point with band energies, 3 runs (10 atoms): from 19 s (64 k-points, bands at 4 k-points) to 23 s (80 k-points, bands at 5 k-points) on 4 vCPUs (AMD EPYC), summing to 63 s.", "Our DFT code, HSE06 single point with band energies (10 atoms, 64 k-points, bands at 6 k-points): 6.8 min on 16 vCPUs (AMD EPYC).", "Our DFT code, r²SCAN DFPT permittivity and Born charges with their ground state (10 atoms, 25 k-points): 2.1 min on 16 vCPUs (AMD EPYC).", "Our DFT code, r²SCAN DFPT Γ-point phonons with their ground state (10 atoms, 25 k-points): 9.8 min on 16 vCPUs (AMD EPYC).", "pydefect, finite-size charge corrections, 46 runs: 2 to 3 s each on 4 vCPUs, summing to 99 s.", "Its runs, timed or not, include those on the perfect crystal, and any on an element, but not those behind its hull of competing phases."]}}